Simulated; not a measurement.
{"formula": "LiSr2Pt4Si3", "space_group": "P-4m2", "property": "plasma frequency and Fermi velocity", "method": {"name": "r²SCAN", "program": "The DFT code and BoltzTraP2 26.3.1", "known_error": "In our tests on 28 metals, its plasma frequencies missed the measured ones by 13% in the median and were mostly too high, most of all in the magnets Fe and FeSn, at 1.7 and 2.6 times the measured."}, "notes": ["BoltzTraP2 interpolated the bands from 288 irreducible k-points. The sums over the Fermi surface are at 300 K, without spin–orbit coupling. The plasma frequency is Drude's, unscreened. All electrons are taken to have one mean free path λ, which isn't calculated. Correlations that make electrons heavier are left out."], "values": {"plasma_frequency_eV": 4.23, "rms_fermi_velocity_1e5_m_per_s": 5.05, "resistivity_times_mean_free_path_1e-16_ohm_m2": 14.8, "lowest_plasma_frequency_eV": 3.26, "highest_plasma_frequency_eV": 4.64, "resistivity_times_mean_free_path_along_best_axis_1e-16_ohm_m2": 12.1, "resistivity_times_mean_free_path_along_worst_axis_1e-16_ohm_m2": 26.7}, "structure": {"cell": {"a": 4.274, "c": 10.033}, "sites": [["Li", "1a", 0, 0, 0], ["Sr", "2g", 0, 0.5, 0.2443], ["Pt", "1c", 0.5, 0.5, 0.5], ["Pt", "1d", 0, 0, 0.5], ["Pt", "2g", 0, 0.5, 0.8681], ["Si", "1b", 0.5, 0.5, 0], ["Si", "2g", 0, 0.5, 0.625]], "relaxed_in": "r²SCAN", "starting_structure": "a calculated one from the Alexandria database"}, "ground_state": {"method": "r²SCAN", "program": "dft", "energy_above_hull_meV_per_atom": 20, "magnetic_order": "none"}, "notes_on_the_results": {"notes": ["The plasma frequency is 4.64 eV in the ab plane and 3.26 along c, with a root mean square of 4.23. On their own k-mesh, these sums have 0.49 states per eV and atom at the Fermi level.", "The resistivity times λ is 12.1 × 10⁻¹⁶ Ω m² in the ab plane and 26.7 along c, with a harmonic mean of 14.8."]}, "run_times": {"this_property": ["r²SCAN single point with band energies (10 atoms, 256 k-points, bands at 50 k-points): 21 s on 4 vCPUs (Intel Xeon).", "r²SCAN single point with band energies, 4 runs (10 atoms, 256 k-points): from 13 s (bands at 288 k-points) to 27 s (bands at 320 k-points) on 16 vCPUs (Intel Xeon), summing to 77 s.", "BoltzTraP2, band interpolation and Boltzmann transport, 3 runs (10 atoms, 7 bands): from 5 s (50 irreducible k-points) to 6 s (288 irreducible k-points) on 4 vCPUs (AMD EPYC), summing to 16 s.", "Together these used 23 vCPU-minutes."]}}